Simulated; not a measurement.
{"formula": "LaFeO3", "space_group": "R-3c", "property": "Raman spectrum", "method": {"name": "harmonic modes at Γ, from force constants by displacements in r²SCAN+U, and Raman tensors by perturbation theory in PBEsol, with Placzek's formula for a powder's areas at 532 nm and 300 K, off resonance", "program": "The DFT code, with our own scripts for the modes, their symmetries and their areas", "known_error": "In our tests on 11 magnets with a gap, ten of them with a U, half of 62 measured Raman lines were met within 1.2%, and nine in ten within 3.8%."}, "notes": ["Strongest means of largest area. Widths aren't calculated, and a narrow line may stand taller.", "At third order the DFT code takes a magnet only in a GGA without a U, whose gap is usually far too narrow, and the response may then be several times too large. So the lines' areas, the permittivity and any longitudinal frequency are unsettled, and nothing that rests on them counts as a value.", "A mode whose frequency is imaginary or zero has no Raman strength.", "Only a few kinds of bond are examined in naming a mode's motion, so it may also stretch others.", "Scattering by magnons is left out.", "A negative frequency is an imaginary one.", "The remaining notes are on the crystal's structure and ground state.", "A real form can lie above another if it is made at high pressure or temperature. DFT can also misrank two forms, as r²SCAN puts rutile above anatase, and hcp Co above bcc.", "In our tests on oxides, the gap in r²SCAN with a U missed measured ones by 0.5 eV on average, and was about as often too wide as too narrow.", "r²SCAN+U can choose the wrong magnetic order, or give one to a crystal that really has none."], "caution": "Some of these results are doubtful; see the notes after them.", "structure": {"cell": {"a": 5.596, "c": 13.454}, "sites": [["La", "6a", 0, 0, 0.25], ["Fe", "6b", 0, 0, 0], ["O", "18e", 0.4301, 0, 0.25]], "relaxed_in": "r²SCAN+U (U = 2.5 eV on Fe)", "starting_structure": "a measured one from the Crystallography Open Database"}, "values": {"lines_allowed_by_symmetry": 5, "strongest_line_cm-1": null, "strongest_line_percent_of_area": null, "strongest_line_efficiency_1e-9_per_cm_per_sr": null, "total_efficiency_1e-9_per_cm_per_sr": null, "lines": [{"frequency_cm-1": -22, "symmetry": "Eg", "area_percent_of_strongest": null, "kinetic_energy_and_motion": "O 80%, La 20%"}, {"frequency_cm-1": 170, "symmetry": "Eg", "area_percent_of_strongest": null, "kinetic_energy_and_motion": "La 80%, O 20%"}, {"frequency_cm-1": 306, "symmetry": "A1g", "area_percent_of_strongest": null, "kinetic_energy_and_motion": "O 100%"}, {"frequency_cm-1": 425, "symmetry": "Eg", "area_percent_of_strongest": null, "kinetic_energy_and_motion": "O 100%"}, {"frequency_cm-1": 452, "symmetry": "Eg", "area_percent_of_strongest": null, "kinetic_energy_and_motion": "O 100%; stretches Fe–O"}], "optical_modes_by_where_symmetry_allows_them": {"Raman": "A1g + 4Eg", "infrared": "3A2u + 5Eu", "neither Raman nor infrared": "2A1u + 3A2g"}, "mean_electronic_permittivity_in_PBEsol": null}, "ground_state": {"method": "r²SCAN+U", "program": "dft", "energy_above_hull_meV_per_atom": 6, "magnetic_order": "antiferromagnetic"}, "notes_on_the_results": {"notes": ["By the unsettled areas, the line of largest area above 50 cm⁻¹, at 452 cm⁻¹ and of symmetry Eg, has an efficiency of 3231 × 10⁻⁹ per cm and steradian, and 49% of the area of all the lines above 50 cm⁻¹. Together, they have 6549 × 10⁻⁹ per cm and steradian.", "With a least direct gap of only 0.58 eV in PBEsol, the Raman strengths are rough, and in our test a gap of 1.2 eV gave ZnO the wrong strongest line. They grow fast as a gap narrows, so any error in the gap shows in them, and a laser of 2.33 eV that is near the real gap, or above it, gives other strengths, by resonance.", "The lowest frequency is too near zero to tell whether the crystal would distort, since for such a vibration a real one under 29 cm⁻¹ can't be told from an imaginary one.", "Its harmonic spectrum, by frozen waves, has a mode of 22i cm⁻¹ at Γ, so the crystal may distort at 0 K, and all of this is for the undistorted structure.", "The remaining notes are on the crystal's structure and ground state.", "The crystal lies 6 meV per atom above another structure of this formula, a measured one (COD 1561805) in space group Pnma."]}, "run_times": {"this_property": ["r²SCAN+U finite-difference Γ-point phonons with their ground state (10 atoms, 5×5×5 k-mesh, spin-polarised): 2.5 min on 16 vCPUs (AMD EPYC).", "PBEsol single point, 2 runs (10 atoms, spin-polarised): 7 s (4×4×4 k-mesh) and 21 s (7×7×7 k-mesh) on 4 vCPUs (Intel Xeon).", "PBEsol DFPT Raman tensors and χ⁽²⁾ with their ground state (10 atoms, 4×4×4 k-mesh, 8×8×8 non-uniform k-mesh for the field's response in a reduced basis, spin-polarised): 20 min on 16 vCPUs (Intel Xeon).", "PBEsol single point with band energies (10 atoms, 7×7×7 k-mesh, bands at 175 k-points, spin-polarised): 11 s on 16 vCPUs (Intel Xeon).", "PBEsol single point with band energies (10 atoms, 7×7×7 k-mesh, bands at 9 k-points, spin-polarised): 24 s on 4 vCPUs (Intel Xeon).", "Together these used 6.0 vCPU-hours."]}}